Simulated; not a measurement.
{"formula": "ScRe2O6", "space_group": "P2_1/c", "property": "surface energy and work function", "of": {"face": "(1 0 0)", "terminations": ["half a plane of O, with Sc at 0.88 Å beneath it as cut", "half a plane of O, with O at 1.00 Å and Re at 1.72 Å beneath it as cut"]}, "method": {"name": "r²SCAN on a slab", "program": "dft", "known_error": "In our r²SCAN tests, work functions were 0.2 eV too low on average and up to 0.7 (37 faces of 16 crystals), and five elements' mean surface energies within 21% of measurement; compounds' are untested."}, "notes": ["The surface stress is rough: in our test on one face of a metal, it went from 0.8 to 1.9 N/m with the mesh and the thickness.", "The cut leaves half of one plane on each side, and a face that ends in a whole plane can have very different values.", "The cut breaks 14.8 Sc–O (2.10 to 2.16 Å) and 3.7 Re–O (1.94 Å) bonds per nm², for the two new faces together.", "The slab's two sides differ, so its energy and stress are their means, and any pair of numbers is in the order of the terminations.", "The slab is bare and stoichiometric. A learned potential (PET-OMat) chose its cut and starting positions, from which r²SCAN relaxed it, with its middle held. A reconstruction may have been missed, and no other thickness was tried.", "The values leave out spin–orbit coupling."], "values": {"mean_surface_energy_J_per_m2": 1.99, "work_function_eV": [3.64, 6.17], "mean_tensile_surface_stress_averaged_over_directions_N_per_m": -0.2, "outer_atoms_move_out_from_slab_middle_A": [{"O": 0.0}, {"O": -0.11}]}, "structure": {"cell": {"a": 7.485, "b": 4.815, "c": 5.613, "beta": 97.89}, "sites": [["Sc", "2a", 0, 0, 0], ["Re", "4e", 0.3509, 0.0093, 0.3722], ["O", "4e", 0.1185, 0.6753, 0.8261], ["O", "4e", 0.2536, 0.2175, 0.0793], ["O", "4e", 0.4299, 0.7328, 0.1579]], "relaxed_in": "r²SCAN", "starting_structure": "a calculated one from the Materials Project", "slab": {"atoms": 72, "thickness_A": 14.8, "surface_cell": {"a": 5.61, "b": 9.63, "gamma": 90.0}}}, "ground_state": {"method": "r²SCAN", "program": "dft", "energy_above_hull_meV_per_atom": 4, "magnetic_order": "none"}, "notes_on_the_results": {"notes": ["Another cut of this face gives 1.98 J/m², as the mean of its two sides."]}, "run_times": {"this_property": ["The learned potential PET-OMat, first guess at the structure, which DFT may not use (18 atoms): 9 s on 4 vCPUs (Intel Xeon).", "The learned potential PET-OMat, screening and relaxations of candidate slabs, 4 runs: from 1.7 min (at most 112 atoms, 1 face) to 13 min (at most 112 atoms, 12 faces) on 16 vCPUs (AMD EPYC), summing to 23 min.", "r²SCAN relaxation in a fixed cell, 4 runs (cell with vacuum): from 43 s (36 atoms, 56 k-points, 6 steps) to 2.4 min (72 atoms, 28 k-points, 9 steps) on 16 vCPUs (AMD EPYC), summing to 5.5 min.", "r²SCAN single point, 8 runs: from 23 s (18 atoms, 1,152 k-points) to 1.8 min (72 atoms, 56 k-points, cell with vacuum) on 16 vCPUs (AMD EPYC), summing to 7.6 min.", "Together these used 9.6 vCPU-hours.", "These runs were for 4 cuts of its faces together."]}}